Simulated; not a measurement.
{"film": "Ir", "face": "Ir(211)", "precursor": "Ir(C2H4)2Cp", "co_reactants": ["HCOOH"], "abbreviations": {"CpH": "cyclopentadiene, C5H6", "Cp": "cyclopentadienyl, C5H5"}, "about": "A calculated cycle of thermal atomic layer deposition (ALD), in growth on one face of the film itself, so it says nothing of nucleation on another material. Its values are calculated, and use a measurement only where they say so. The precursor and the process may never have been tried, and volatility wasn't calculated. * marks an adsorbed species, (g) a gas and (s) a solid. Formulas show which atoms are joined, and no multiple bonds.", "caveat": "In rev-vdW-DF2's tests of this slab with Cl, CO and an adatom, a finer k-mesh than the energies' moved an energy of adsorption by up to 0.008 eV (0.4%), a wider cell (where the site was the same) by 0.009 eV (0.5%), and more held layers by 0.02 eV (1.2%), where the percentages are of those energies' mean size.", "series": ["Thermal ALD on Ir(211) with HCOOH, in which the metal's precursor changes", "Thermal ALD on Ir(211) from Ir(C2H4)2Cp, in which the co-reactant changes", "Thermal ALD from Ir(C2H4)2Cp and HCOOH, in which the film or its face changes"], "conditions": "Ir(C2H4)2Cp at 10 Pa for 2 s, then HCOOH at 100 Pa for 10 s, each followed by 5 s in vacuum.", "method": {"slab": "The slab was cut from the crystal at rev-vdW-DF2's lattice (a = 3.859 Å), and is 8.5 Å thick, with its lowest 50% of atoms held. It has (111) terraces three atoms wide, between (100) steps.", "dft": "Plane-wave PAW DFT in our DFT code. Each adsorbed fragment and each step was calculated alone on a slab about 11 to 14 Å wide. Learned potentials proposed poses and paths, and rev-vdW-DF2 gave the structures and the adsorbates' harmonic vibrations. r²SCAN+rVV10, optB88-vdW and RPBE are single points on those. optB88-vdW is close kin to rev-vdW-DF2, so their agreement shows little. RPBE has no dispersion, and can leave a molecule unbound on those structures, which acts as a false barrier to its landing, so its kinetics means little for bulky precursors.", "network": "The steps were listed by rule: the loss of each ligand, the scissions of small fragments, chosen transfers of H and of ligands, and the ways to volatile products. A step outside that list may be faster. A metal complex or silane that any of our cycles doses is taken only in the pose in which it lands, even where a step makes it on the face. Some have a form that is lower by 0.2 to about 2 eV, so such a step can be far too slow. A larger ligand breaks down only by the one or two routes that a rough search with the learned potential PET-MAD found easiest, and takes H in one order. That choice matters: for one Ru precursor, adding other cycles' carbon fragments cut the growth 7 to 600 times, and the precursor's own deposition thousands of times.", "rates": "Harmonic transition-state theory, on the adsorbates' own modes less a saddle's lowest, with those under 50 cm⁻¹ raised to that, and ideal gases with their full entropy. There's no tunnelling, and equivalent paths count once. Diffusion and a molecule's landing in its adsorbed state are assumed to have no barrier. An atom joins or leaves a solid, with no barrier, as a bare adatom. On a flat face a lone one usually lies well above the solid, so the last ligand may leave more easily at a real step or island. A metal atom can also do so with one of the face's O, as at a kink, and in a further run with one halogen. Either can give etching, which may or may not be real. Where DFT's layers of a compound film's own elements, or of Al or Zn, gather into islands, atoms also pass straight between those and the solids, which can speed etching as well as growth, though a step's values are a lone adatom's. Other atoms first have to leave theirs.", "simulation": "Our own mean-field rate equations, with 15 sites a nm² and nothing fitted to measurements, ran from the clean face for up to 100 cycles. Residues can go on building up for thousands, so even a growth that isn't marked as still changing may later fall, or stop. By-products never return, one with a metal, Si or B but no C or H leaves no faster than its vapour pressure in that functional allows (where it isn't also a reactant, and the calculated solids and 100 Pa of O2 can make it up; RPBE's is often many powers of ten above the others', and can give false etching), and the face keeps its structure. In a cycle, residues stay on top and block the face, and a solid that their chemical potentials favour is only noted. The precursor was also run by itself, on the steps that all its cycles on this face share, and once more with its metal's carbides, nitrides, oxides and phosphides free to grow and one atomic layer of the film within reach. Any carbon of its own can also become graphite, with no barrier, in a third such run, and in no other. In those three its own O, and its N except on a nitride, are crowded as its other fragments are. No other solid has a surface of its own, so the model can miss the growth of an oxide that ends a real window. The cycles ended sooner only where they repeated exactly, or were very slow to integrate. Any others are marked as still changing if their deposit varied by over 5% plus 0.005 atoms a nm² in the last 30, unless they swing. A swing's mean can depend on the time steps. Bare foreign adatoms that are under 1e-20 a site name no solid, unless the face also holds islands of them, or bare carbon chains.", "crowding": "A fragment's binding weakens as in DFT's layers of it, or of one with the same two or more atoms other than H, and steeply beyond the densest, which a small cell can make too sharp for a large ligand. Any other, and NH3, is raised by the layer's spreading pressure times its van der Waals footprint, and if it's volatile by at most its binding. Any attraction in DFT's layers is left out, unless single atoms gather into islands. A gas with a calculated vapour pressure counts as volatile above 1e-4 Pa, a sharp switch that can itself start or stop the growth. Only this cycle's own layers lend their curves, so another cycle on this face may crowd the same fragment differently. A molecule that may lie on top of the layer takes almost no room, so one that evaporates slowly can pile up past a layer. A metal complex's saddle is raised as its reactants are, and any other by the mean of its two sides. There are no hydrogen bonds between unlike species, so NH3 and H2O are hindered too much. In 5678 of our rev-vdW-DF2 calculations of a fragment or a saddle in a layer of another, made after this rule was chosen, the mean rise was 0.52 eV, and 0.80 eV by this rule, whose mean error was 0.50 eV (77% of the rises' mean size). 40% of those layers were of O, CO, Cl or F, and 75% on pure metals. A full layer can jam, since a step's products need their whole size in it, which can give a false lack of growth. Growth can be very sensitive to those sizes: making one residue 7% smaller cut one cycle's a hundredfold, and giving fragments that differ only in H their own sizes, in place of one, moved some onsets by over 200 K, in several functionals alike. The model also assumes that H crowds only H, that bare metal atoms crowd only each other, that a co-reactant's own O, N, halogen, Si, B, Al or Zn species crowd only each other (but for O beside a halide or oxide precursor), and that all the rest crowd each other. In DFT's layers those groups do crowd each other. The assumption stands in for a real layer's defects and for reactions on top of it, so the groups' amounts can add up to more than a real face holds. One further run has a single group. Where a layer was calculated in two cells, and its lone fragment binds more strongly in the wider one than in the narrower, that gain is left out, as is any smaller repulsion."}, "checks_against_measurements": ["This model missed our pass mark against published processes (70% of each outcome right, and temperatures within 50 K, better than guessing their median and 75% in order). So did an earlier version, whose cases guided its changes. It ran at its own doses, on flat faces, and is fitted to no case, but wasn't built blind to any. Growth counted, self-limited or not, at any temperature that the paper tried, unless one foreign solid stayed favoured. The figures are rev-vdW-DF2's. Its new cases are too few for a pass. Of 6 processes that grew the metal, it grew it in 3, but all of those are just old cases with one more dose. In 6 that grew an oxide or a nitride, it grew no metal, but nothing else either. For 7 precursors, its temperatures of decomposition were a mean 219 K from the published ones (42% of the absolute temperature; +162 K with its sign), or 120 K (23%; +40 K) if their carbon can become graphite, against 85 K for guessing their median. Many of the published ones are only upper bounds, and one is disputed. On the old cases, which are no test of the changes, it grew the metal in 19 of the 24 that did (RPBE in 4, and rev-vdW-DF2 in 2 if every adsorbate crowds every other), and wrongly in 3 of the 11 that didn't. It was off by 78 K (16%; +58 K) in 18 lowest reported temperatures of growth, against 47 K for guessing, and by 267 K (50%; +255 K) in 8 of decomposition, or 126 K (24%; +37 K) with graphite, against 86 K. Temperatures outside 50 to 650 °C count as those ends, and without graphite 9 of the 15 precursors didn't decompose below 650 °C. Most of the processes that grew the metal burn the ligands of Ru, Rh or Ir, and none confirms the model's growth from a chloride, or of a silicide or an aluminide.", "Against the tabulated enthalpies of 26 whole reactions of 12 precursors (halides, carbonyls and RuO₄), for each molecule of precursor, the mean absolute error was 1.57 eV (47% of the mean size) in rev-vdW-DF2, 1.59 (47%) in r²SCAN+rVV10, 1.94 (57%) in optB88-vdW and 1.76 (52%) in RPBE. Every one was too far uphill in every method, so the methods' spread doesn't show this error. VASP repeated three of them in all but RPBE, and was a further 0.05 to 0.36 eV uphill (2% to 13% of the error). In rev-vdW-DF2, 93 differences between them of over 0.3 eV (5.1 on average) were 15% off, and 95% had the right sign. So rev-vdW-DF2 missed our pass mark (0.5 eV and 15%). For 3 that burn two precursors' ligands, the mean absolute error was 5.53 eV (8.9% of the mean size) in rev-vdW-DF2, 4.46 (7.1%) in r²SCAN+rVV10, 5.67 (9.1%) in optB88-vdW and 4.88 (7.8%) in RPBE. So rev-vdW-DF2 missed our pass mark (the same).", "Against 15 barriers of small molecules on Ru, Rh, Ir and NiAl, derived from measurements (three are those of functionals that match molecular beams, one of them RPBE), the mean absolute error was 0.41 eV (46% of the mean size) in rev-vdW-DF2, 0.50 (55%) in r²SCAN+rVV10, 0.35 (39%) in optB88-vdW and 0.16 (18%) in RPBE. On average rev-vdW-DF2 put the 7 from the gas 0.56 eV (77%) too low, the 5 splittings on the surface 0.29 eV (31%) too low and the 3 recombinations 0.28 eV (22%) too high. In rev-vdW-DF2, 29 differences between them of over 0.2 eV (0.87 on average) were 58% off, and 86% had the right sign. So rev-vdW-DF2 missed our pass mark (0.2 eV and 25%, with differences under 50% off and 85% right in sign). RPBE met it. Trends between faces are barely tested. No measured case had a halogen, a precursor or a large ligand, or was on Mo or a silicide.", "Against 9 binding energies of H, O and small molecules on Ru, Rh and Ir, derived from measurements, the mean absolute error was 0.33 eV (29% of the mean size) in rev-vdW-DF2, 0.49 (43%) in r²SCAN+rVV10, 0.33 (29%) in optB88-vdW and 0.29 (25%) in RPBE. In rev-vdW-DF2, all of them were too strong. RPBE's error is mostly that of NH₃ and two alkanes, which it binds too weakly or not at all. In rev-vdW-DF2, 7 differences between them of over 0.2 eV (0.61 on average) were 25% off, and 100% had the right sign. So rev-vdW-DF2 missed our pass mark (0.2 eV and 25%, with differences under 50% off and 85% right in sign). Trends between faces are barely tested. No measured case had a halogen, a precursor or a large ligand, or was on Mo or a compound."], "this_network": {"fragments": 68, "steps": {"with a saddle": 95, "with no saddle on their lowest proposed path": 3, "with an estimated top": 2}, "layers": 14}, "how_steps_are_given": "Each functional's list is the reaction energy and the barrier (electronic, in eV), and log10 of the rate constant per second at 200, 300 and 400 °C. All are for the bare face, and count from reactants that lie apart, so crowding changes them. A rate is the constant times each reactant's coverage, and a landing's is for one site at its dose's pressure. The bonds and the prefactor are rev-vdW-DF2's, and the prefactor goes with the electronic barrier at 300 °C. The lists of fastest steps rank only scissions, chosen transfers and desorption, and not additions or most other reverse steps, which may be faster.", "cycle": {"simulation": "rev-vdW-DF2's at 350 °C", "outcome": "self-limited growth, with solid C favoured", "its last cycle's balance for each Ir atom, to two figures, without traces but with side reactions, which an endless supply of gas can make huge": "Ir(C2H4)2Cp(g) + 6300 HCOOH(g) → Ir(s) + 0.25 CpH(g) + 1.4 C2H4(g) + 3500 CO2(g) + 2800 CO(g) + 3500 H2(g) + 2800 H2O(g)", "route": "One closed route along that cycle's net flows, for one unit of Ir. Others run beside it, so its net reaction needn't be the balance.", "net": {"reaction": "Ir(C2H4)2Cp(g) + 18 HCOOH(g) → Ir(s) + 27 CO(g) + 31/2 H2(g) + 9 H2O(g)", "agreement": "The functionals agree on the sign at 300 °C, where they differ by up to 7.15 eV, or 174% of its mean size.", "by_other_methods": {"about": "Enthalpy at 298 K, partly from measurement. The gases and the solid's free atoms are in each method, in Gaussians, with rev-vdW-DF2's vibrations. The atoms condense by their elements' measured enthalpies of sublimation (CRC Handbook, 2000), and a compound forms from its elements in rev-vdW-DF2. It has no spin–orbit coupling, whose lowering of a heavy atom would put deposition further downhill. No rate or simulation uses it. Against the tabulated enthalpies of 12 reductions of gaseous halides and oxides by H₂, the mean absolute error was 0.46 eV (20% of the mean size) in ωB97M-V, 0.55 (23%) in ωB97M(2) and 0.35 (15%) in CCSD(T). So ωB97M-V missed our pass mark (0.5 eV and 15%). On the 26 reactions by which the slabs' methods were checked, the mean absolute error was 0.72 eV (21% of the mean size) in ωB97M-V, 0.85 (25%) in ωB97M(2) and 0.32 (9.4%) in CCSD(T). On the 3 that burn ligands, the mean absolute error was 1.68 eV (2.7% of the mean size) in ωB97M-V, 1.68 (2.7%) in ωB97M(2) and 0.32 (2.1%) in CCSD(T) (on the 1 that gave a value). No scored case had Rh or Ir.", "enthalpy_at_25_°C_eV": {"CCSD(T)": 14.09, "ωB97M-V": 16.21, "ωB97M(2)": 15.99}}}, "doses": [{"dose": "Ir(C2H4)2Cp", "sum": "Ir(C2H4)2Cp(g) → Ir(s) + 3 CHCHC* + 7/2 H2(g)", "steps": [{"step": "Ir(C2H4)2Cp(g) → Ir(C2H4)2(Cp)*", "rev-vdW-DF2": [-4.92, 0.0, 3.7, 3.6, 3.6], "r²SCAN+rVV10": [-5.62, 0.0, 3.7, 3.6, 3.6], "optB88-vdW": [-4.73, 0.0, 3.7, 3.6, 3.6], "RPBE": [-2.34, 0.0, 3.7, 3.6, 3.6]}, {"step": "Ir(C2H4)2(Cp)* → Ir(C2H4)2* + (Cp)*", "rev-vdW-DF2": [-0.82, 0.01, 12.4, 12.4, 12.4], "r²SCAN+rVV10": [-0.85, 0.01, 12.5, 12.5, 12.5], "optB88-vdW": [-0.8, 0.03, 12.2, 12.2, 12.3], "RPBE": [-1.01, 0.02, 12.4, 12.4, 12.4], "bonds_at_the_saddle": "Ir–C 2.44 Å", "log10_prefactor": 12.5}, {"step": "Ir(C2H4)2* → Ir(C2H4)* + C2H4*", "rev-vdW-DF2": [-0.76, 0.13, 11.2, 11.5, 11.7], "r²SCAN+rVV10": [-0.77, 0.11, 11.4, 11.7, 11.8], "optB88-vdW": [-0.78, 0.15, 11.0, 11.3, 11.5], "RPBE": [-0.96, 0.13, 11.2, 11.5, 11.7], "bonds_at_the_saddle": "Ir–C 2.31 Å", "log10_prefactor": 12.6}, {"step": "(Cp)* → cyclo[CCHCHCHCH]* + H*", "rev-vdW-DF2": [0.11, 1.16, 2.7, 4.6, 6.0], "r²SCAN+rVV10": [-0.1, 1.06, 3.8, 5.5, 6.7], "optB88-vdW": [0.25, 1.3, 1.2, 3.4, 4.9], "RPBE": [0.51, 1.56, -1.6, 1.1, 3.0], "bonds_at_the_saddle": "C–H 1.48 Å", "log10_prefactor": 14.8}, {"step": "cyclo[CCHCHCHCH]* → CHCHCHCHC*", "rev-vdW-DF2": [-0.24, 1.07, 1.9, 3.9, 5.2], "r²SCAN+rVV10": [-0.19, 1.06, 2.0, 4.0, 5.3], "optB88-vdW": [-0.29, 1.13, 1.3, 3.3, 4.8], "RPBE": [-0.46, 1.06, 2.0, 4.0, 5.3], "bonds_at_the_saddle": "C–C 2.01 Å", "log10_prefactor": 13.3}, {"step": "CHCHCHCHC* → CCHCHCHC* + H*", "rev-vdW-DF2": [-0.28, 0.38, 10.7, 11.3, 11.7], "r²SCAN+rVV10": [-0.33, 0.32, 11.4, 11.9, 12.2], "optB88-vdW": [-0.19, 0.41, 10.4, 11.0, 11.4], "RPBE": [-0.08, 0.38, 10.7, 11.3, 11.7], "bonds_at_the_saddle": "C–H 1.38 Å", "log10_prefactor": 14.6}, {"step": "CCHCHCHC* → CCHCHCC* + H*", "rev-vdW-DF2": [-0.01, 0.83, 5.9, 7.2, 8.1], "r²SCAN+rVV10": [-0.2, 0.75, 6.8, 7.9, 8.8], "optB88-vdW": [0.1, 0.96, 4.5, 6.0, 7.1], "RPBE": [-0.12, 0.91, 5.0, 6.5, 7.5], "bonds_at_the_saddle": "C–H 1.61 Å", "log10_prefactor": 14.5}, {"step": "CCHCHCC* → CCHCHC* + C*", "rev-vdW-DF2": [-0.04, 1.28, 0.4, 2.7, 4.4], "r²SCAN+rVV10": [-0.12, 1.35, -0.3, 2.1, 3.8], "optB88-vdW": [-0.05, 1.14, 1.9, 4.0, 5.4], "RPBE": [-0.05, 1.12, 2.1, 4.1, 5.5], "bonds_at_the_saddle": "C–C 2.39 Å", "log10_prefactor": 14.0}, {"step": "CCHCHC* → CHCHC* + C*", "rev-vdW-DF2": [-0.35, 1.17, 1.0, 3.1, 4.6], "r²SCAN+rVV10": [-0.51, 1.11, 1.6, 3.6, 5.0], "optB88-vdW": [-0.35, 1.21, 0.6, 2.8, 4.3], "RPBE": [-0.3, 1.25, 0.2, 2.4, 4.0], "bonds_at_the_saddle": "C–C 1.73 Å", "log10_prefactor": 13.4}, {"step": "Ir(C2H4)* → Ir* + C2H4*", "rev-vdW-DF2": [0.06, 0.67, 5.2, 6.5, 7.3], "r²SCAN+rVV10": [0.06, 0.67, 5.3, 6.5, 7.3], "optB88-vdW": [0.07, 0.67, 5.2, 6.5, 7.3], "RPBE": [0.22, 0.84, 3.5, 5.0, 6.1], "bonds_at_the_saddle": "Ir–C 3.08 Å", "log10_prefactor": 12.4}, {"step": "C2H4* → CH2CH* + H*", "times": "2", "rev-vdW-DF2": [-0.37, 0.27, 10.9, 11.2, 11.5], "r²SCAN+rVV10": [-0.5, 0.19, 11.7, 11.9, 12.0], "optB88-vdW": [-0.31, 0.34, 10.1, 10.6, 10.9], "RPBE": [-0.34, 0.3, 10.6, 11.0, 11.2], "bonds_at_the_saddle": "C–H 1.53 Å", "log10_prefactor": 13.6}, {"step": "CH2CH* → CH2C* + H*", "times": "2", "rev-vdW-DF2": [-0.17, 0.55, 8.1, 9.0, 9.5], "r²SCAN+rVV10": [-0.26, 0.52, 8.4, 9.2, 9.8], "optB88-vdW": [-0.08, 0.65, 7.1, 8.1, 8.8], "RPBE": [-0.07, 0.7, 6.5, 7.6, 8.4], "bonds_at_the_saddle": "C–H 1.36 Å", "log10_prefactor": 13.8}, {"step": "CH2C* → CHC* + H*", "times": "2", "rev-vdW-DF2": [-0.62, 0.27, 11.4, 11.6, 11.8], "r²SCAN+rVV10": [-0.75, 0.2, 12.0, 12.2, 12.3], "optB88-vdW": [-0.48, 0.4, 9.9, 10.4, 10.8], "RPBE": [-0.38, 0.5, 8.9, 9.6, 10.1], "bonds_at_the_saddle": "C–H 1.44 Å", "log10_prefactor": 14.0}, {"step": "C* + H* → CH*", "times": "2", "rev-vdW-DF2": [-0.05, 0.89, 3.9, 5.6, 6.7], "r²SCAN+rVV10": [0.08, 0.97, 3.1, 4.9, 6.1], "optB88-vdW": [-0.09, 0.9, 3.8, 5.5, 6.7], "RPBE": [-0.12, 0.87, 4.1, 5.7, 6.9], "bonds_at_the_saddle": "C–H 1.51 Å", "log10_prefactor": 13.4}, {"step": "CHC* + CH* → CHCHC*", "times": "2", "rev-vdW-DF2": [0.16, 1.56, -3.7, -0.8, 1.3], "r²SCAN+rVV10": [0.22, 1.6, -4.1, -1.1, 1.0], "optB88-vdW": [0.1, 1.53, -3.4, -0.5, 1.5], "RPBE": [0.15, 1.6, -4.1, -1.1, 1.0], "bonds_at_the_saddle": "C–C 2.07 Å", "log10_prefactor": 12.9}, {"step": "2 H* → H2*, with no saddle by assumption", "times": "7/2", "note": "Many starts of H2* fell apart as they relaxed on the learned potential PET-MAD, so the simulation lets it split and rejoin with no saddle, beside any path that has one. DFT didn't test that."}, {"step": "H2* → H2(g)", "times": "7/2", "rev-vdW-DF2": [0.06, 0.06, 11.6, 11.6, 11.5], "r²SCAN+rVV10": [0.07, 0.07, 11.5, 11.5, 11.4], "optB88-vdW": [0.07, 0.07, 11.4, 11.4, 11.4], "RPBE": [-0.02, 0.0, 12.4, 12.2, 12.1], "log10_prefactor": 12.1}, {"step": "Ir* → Ir(s)"}]}, {"dose": "HCOOH", "sum": "18 HCOOH(g) + 3 CHCHC* → 27 CO(g) + 12 H2(g) + 9 H2O(g)", "steps": [{"step": "HCOOH(g) → HCOOH*", "times": "18", "rev-vdW-DF2": [-1.11, 0.0, 5.1, 5.0, 5.0], "r²SCAN+rVV10": [-1.35, 0.0, 5.1, 5.0, 5.0], "optB88-vdW": [-1.12, 0.0, 5.1, 5.0, 5.0], "RPBE": [-0.47, 0.0, 5.1, 5.0, 4.9]}, {"step": "CHCHC* → CHC* + CH*", "times": "3", "rev-vdW-DF2": [-0.16, 1.4, -1.1, 1.4, 3.2], "r²SCAN+rVV10": [-0.22, 1.37, -0.8, 1.6, 3.4], "optB88-vdW": [-0.1, 1.43, -1.5, 1.1, 2.9], "RPBE": [-0.15, 1.45, -1.6, 1.0, 2.8], "bonds_at_the_saddle": "C–C 2.07 Å", "log10_prefactor": 13.7}, {"step": "HCOOH* → COOH* + H*", "times": "18", "rev-vdW-DF2": [-1.01, 0.1, 11.7, 11.8, 11.9], "r²SCAN+rVV10": [-1.17, 0.06, 12.1, 12.1, 12.2], "optB88-vdW": [-0.94, 0.16, 11.1, 11.3, 11.5], "RPBE": [-0.99, 0.21, 10.6, 10.9, 11.1], "bonds_at_the_saddle": "C–H 1.16 Å", "log10_prefactor": 12.7}, {"step": "COOH* → CO* + OH*", "times": "18", "rev-vdW-DF2": [-1.0, 0.43, 9.3, 10.0, 10.6], "r²SCAN+rVV10": [-1.12, 0.46, 8.9, 9.7, 10.3], "optB88-vdW": [-1.03, 0.4, 9.6, 10.3, 10.8], "RPBE": [-1.04, 0.41, 9.5, 10.2, 10.7], "bonds_at_the_saddle": "C–O 1.62 Å", "log10_prefactor": 13.8}, {"step": "CHC* → CH* + C*", "times": "3", "rev-vdW-DF2": [0.23, 1.35, -0.8, 1.7, 3.4], "r²SCAN+rVV10": [0.16, 1.33, -0.7, 1.8, 3.5], "optB88-vdW": [0.19, 1.31, -0.4, 1.9, 3.6], "RPBE": [0.15, 1.32, -0.5, 1.9, 3.6], "bonds_at_the_saddle": "C–C 2.28 Å", "log10_prefactor": 13.5}, {"step": "CH* → C* + H*", "times": "6", "rev-vdW-DF2": [0.05, 0.94, 4.4, 6.0, 7.1], "r²SCAN+rVV10": [-0.08, 0.89, 4.9, 6.4, 7.4], "optB88-vdW": [0.09, 0.99, 3.9, 5.5, 6.7], "RPBE": [0.12, 0.99, 3.9, 5.5, 6.7], "bonds_at_the_saddle": "C–H 1.51 Å", "log10_prefactor": 14.2}, {"step": "2 OH* → H2O* + O*", "times": "9", "rev-vdW-DF2": [0.44, 0.77, 5.8, 7.1, 7.9], "r²SCAN+rVV10": [0.52, 0.92, 4.2, 5.7, 6.8], "optB88-vdW": [0.45, 0.79, 5.6, 6.9, 7.8], "RPBE": [0.38, 0.66, 7.0, 8.0, 8.7], "bonds_at_the_saddle": "O–H 1.16 Å, H–O 1.27 Å", "log10_prefactor": 13.8}, {"step": "H2O* → H2O(g)", "times": "9", "rev-vdW-DF2": [0.72, 0.72, 7.8, 9.0, 9.7], "r²SCAN+rVV10": [0.9, 0.9, 5.9, 7.4, 8.4], "optB88-vdW": [0.71, 0.71, 8.0, 9.1, 9.8], "RPBE": [0.29, 0.29, 12.4, 12.8, 13.0], "log10_prefactor": 15.3}, {"step": "C* + O* → CO*", "times": "9", "rev-vdW-DF2": [-0.77, 1.3, -0.9, 1.5, 3.2], "r²SCAN+rVV10": [-0.7, 1.4, -1.9, 0.7, 2.5], "optB88-vdW": [-0.83, 1.34, -1.3, 1.1, 2.9], "RPBE": [-1.08, 1.45, -2.5, 0.2, 2.1], "bonds_at_the_saddle": "C–O 1.97 Å", "log10_prefactor": 13.0}, {"step": "CO* → CO(g)", "times": "27", "rev-vdW-DF2": [2.45, 2.45, -9.7, -5.3, -2.3], "r²SCAN+rVV10": [2.71, 2.71, -12.5, -7.6, -4.2], "optB88-vdW": [2.4, 2.4, -9.1, -4.8, -1.9], "RPBE": [2.14, 2.14, -6.4, -2.6, 0.1], "log10_prefactor": 16.2}, {"step": "2 H* → H2*, with no saddle by assumption", "times": "12", "values": "as above"}, {"step": "H2* → H2(g)", "times": "12", "values": "as above"}]}]}, "competing_reactions": {"fastest_steps_of_each_reactant_and_ligand": {"Ir(C2H4)2(Cp)*": [{"step": "Ir(C2H4)2(Cp)* → Ir(C2H4)2* + (Cp)*", "values": "as above"}, {"step": "Ir(C2H4)2(Cp)* → Ir(C2H4)(Cp)* + C2H4*", "note": "Its top isn't a converged saddle, but is held where a learned potential's was. In DFT further bonds parted beyond its top.", "rev-vdW-DF2": [-0.57, 0.29, 9.5, 10.1, 10.5], "r²SCAN+rVV10": [-0.55, 0.26, 9.8, 10.3, 10.7], "optB88-vdW": [-0.59, 0.33, 9.1, 9.7, 10.2], "RPBE": [-0.68, 0.31, 9.3, 9.9, 10.3], "log10_prefactor": 12.6}, {"step": "Ir(C2H4)2(Cp)* → Ir(cyclo[CCHCHCHCH])(C2H4)2* + H*", "rev-vdW-DF2": [-0.74, 1.1, 0.7, 2.6, 3.9], "r²SCAN+rVV10": [-0.85, 1.07, 1.0, 2.9, 4.2], "optB88-vdW": [-0.63, 1.23, -0.7, 1.4, 3.0], "RPBE": [-0.68, 1.41, -2.7, -0.2, 1.6], "bonds_at_the_saddle": "C–H 1.42 Å", "log10_prefactor": 12.2}, {"step": "Ir(C2H4)2(Cp)* → Ir(C2H4)2Cp(g)", "rev-vdW-DF2": [4.92, 4.92, -34.6, -25.3, -18.8], "r²SCAN+rVV10": [5.62, 5.62, -42.2, -31.5, -24.1], "optB88-vdW": [4.73, 4.73, -32.7, -23.7, -17.5], "RPBE": [2.34, 2.34, -7.2, -2.7, 0.4], "log10_prefactor": 17.9}], "HCOOH*": [{"step": "HCOOH* → COOH* + H*", "values": "as above"}, {"step": "HCOOH* → HCOO* + H*", "rev-vdW-DF2": [-1.2, 0.24, 11.6, 11.8, 11.9], "r²SCAN+rVV10": [-1.36, 0.28, 11.2, 11.4, 11.7], "optB88-vdW": [-1.18, 0.24, 11.6, 11.8, 12.0], "RPBE": [-1.13, 0.2, 12.0, 12.1, 12.2], "bonds_at_the_saddle": "O–H 1.57 Å", "log10_prefactor": 13.9}, {"step": "HCOOH* → HCO* + OH*", "rev-vdW-DF2": [-0.89, 0.48, 7.0, 7.8, 8.4], "r²SCAN+rVV10": [-1.03, 0.46, 7.2, 8.0, 8.5], "optB88-vdW": [-0.88, 0.47, 7.0, 7.8, 8.4], "RPBE": [-0.78, 0.7, 4.6, 5.9, 6.8], "bonds_at_the_saddle": "C–O 1.90 Å", "log10_prefactor": 12.0}, {"step": "HCOOH* → HCOOH(g)", "rev-vdW-DF2": [1.11, 1.11, 5.1, 7.1, 8.4], "r²SCAN+rVV10": [1.35, 1.35, 2.7, 5.0, 6.7], "optB88-vdW": [1.12, 1.12, 5.0, 7.0, 8.3], "RPBE": [0.47, 0.47, 12.0, 12.7, 13.1], "log10_prefactor": 16.9}], "C2H4*": [{"step": "C2H4* → CH2CH* + H*", "values": "as above"}, {"step": "C2H4* → 2 CH2*", "rev-vdW-DF2": [-0.19, 1.06, 2.4, 4.3, 5.7], "r²SCAN+rVV10": [-0.26, 1.05, 2.5, 4.4, 5.7], "optB88-vdW": [-0.18, 1.08, 2.1, 4.1, 5.5], "RPBE": [-0.22, 1.05, 2.5, 4.4, 5.7], "bonds_at_the_saddle": "C–C 2.05 Å", "log10_prefactor": 13.6}, {"step": "C2H4* → C2H4(g)", "rev-vdW-DF2": [2.01, 2.01, -4.3, -0.7, 1.8], "r²SCAN+rVV10": [2.26, 2.26, -7.0, -2.9, -0.1], "optB88-vdW": [1.94, 1.94, -3.6, -0.1, 2.3], "RPBE": [1.32, 1.32, 3.0, 5.3, 7.0], "log10_prefactor": 17.0}], "(Cp)*": [{"step": "(Cp)* → cyclo[CCHCHCHCH]* + H*", "values": "as above"}]}, "the_precursor_alone": {"about": "One dose and purge of the precursor on the clean face at 400 °C, in rev-vdW-DF2's simulation.", "gases_given_off_less_taken_up_per_nm2": {"H2(g)": 5.5, "C2H4(g)": 4.1, "Ir(C2H4)2Cp(g)": -3.4, "CpH(g)": 1.3, "C2H2(g)": 0.0053}, "left_on_each_nm2": {"CHCHC*": 3.8, "CCHCHC*": 0.88, "C2*": 0.64}, "one_of_its_routes": "Ir(C2H4)2Cp(g) → Ir(s) + 5/6 CpH(g) + 1/6 CCHCHC* + 11/6 C2H4(g) + 1/6 CHCHC*", "steps": [{"step": "Ir(C2H4)2Cp(g) → Ir(C2H4)2(Cp)*", "values": "as above"}, {"step": "Ir(C2H4)2(Cp)* → Ir(C2H4)2* + (Cp)*", "values": "as above"}, {"step": "Ir(C2H4)2* → Ir(C2H4)* + C2H4*", "values": "as above"}, {"step": "(Cp)* → cyclo[CCHCHCHCH]* + H*", "times": "1/6", "values": "as above"}, {"step": "cyclo[CCHCHCHCH]* → CHCHCHCHC*", "times": "1/6", "values": "as above"}, {"step": "CHCHCHCHC* → CCHCHCHC* + H*", "times": "1/6", "values": "as above"}, {"step": "CCHCHCHC* → CCHCHCC* + H*", "times": "1/6", "values": "as above"}, {"step": "CCHCHCC* → CCHCHC* + C*", "times": "1/6", "values": "as above"}, {"step": "Ir(C2H4)* → Ir* + C2H4*", "values": "as above"}, {"step": "C2H4* → CH2CH* + H*", "times": "1/6", "values": "as above"}, {"step": "C2H4* → C2H4(g)", "times": "11/6", "values": "as above"}, {"step": "CH2CH* → CH2C* + H*", "times": "1/6", "values": "as above"}, {"step": "CH2C* → CHC* + H*", "times": "1/6", "values": "as above"}, {"step": "(Cp)* + H* → CpH*", "times": "5/6", "rev-vdW-DF2": [0.3, 1.01, 2.0, 3.9, 5.3], "r²SCAN+rVV10": [0.38, 1.07, 1.4, 3.4, 4.8], "optB88-vdW": [0.21, 1.03, 1.8, 3.7, 5.1], "RPBE": [0.13, 1.02, 1.8, 3.8, 5.1], "bonds_at_the_saddle": "C–H 1.46 Å", "log10_prefactor": 12.8}, {"step": "CpH* → CpH(g)", "times": "5/6", "rev-vdW-DF2": [3.32, 3.32, -16.3, -10.3, -6.2], "r²SCAN+rVV10": [3.75, 3.75, -21.0, -14.2, -9.4], "optB88-vdW": [3.2, 3.2, -15.1, -9.3, -5.3], "RPBE": [2.1, 2.1, -3.4, 0.4, 3.0], "log10_prefactor": 18.9}, {"step": "C* + H* → CH*", "times": "1/6", "values": "as above"}, {"step": "CHC* + CH* → CHCHC*", "times": "1/6", "values": "as above"}, {"step": "Ir* → Ir(s)", "values": "as above"}]}, "by_thermodynamics": {"about": "Each reactant's most favourable overall reaction by itself or with the film, whatever its rate, among the calculated solids and this network's gases, by rev-vdW-DF2's free energy at 300 °C.", "Ir(C2H4)2Cp": {"reaction": "Ir(C2H4)2Cp(g) → Ir(s) + 23/4 C(s) + 13/4 CH4(g)", "agreement": "The functionals agree on the sign at 300 °C, where they differ by up to 0.94 eV, or 14% of its mean size."}, "HCOOH": {"reaction": "HCOOH(g) → 3/4 CO2(g) + 1/4 CH4(g) + 1/2 H2O(g)", "agreement": "The functionals agree on the sign at 300 °C, where they differ by up to 0.14 eV, or 16% of its mean size."}}, "decomposition_in_the_gas": {"method": "Single points in Gaussian bases in our DFT code, on PBE0-D3(BJ) structures, for the single steps that a search with the learned potential OrbMol-v2 found likeliest. Saddles have transition-state theory's rates, and bonds that break without one a ceiling, from rejoining at every collision. The rates are for 10 Pa of the vapour in 100 Pa of N2, and are forward ones alone, so less is lost where the products rejoin. Surfaces, chains and routes of several steps aren't counted, and can be far faster. Against 5 measured rates of silanes' and aluminium alkyls' eliminations at high pressure, the rates were off by a mean factor of 18.1 in ωB97M-V, 19.8 in PBE0-D3(BJ) and 86.0 in r²SCAN-D4. As free-energy barriers, in ωB97M-V, 8 differences between them of over 0.2 eV (0.68 on average) were 29% off, and 100% had the right sign. So ωB97M-V missed our pass mark (tenfold, with differences under 50% off and 85% right in sign). No transition metal's rate was checked, nor the slowing at low pressure. These rates aren't in the simulation.", "Ir(C2H4)2Cp": {"fastest_at_400_°C": "Ir(C2H4)2Cp → Ir(C2H4)Cp + C2H4", "log10 of a ceiling on the calculated channels' forward rate per second at 200, 300 and 400 °C": {"ωB97M-V": [-3.6, 0.2, 2.9], "PBE0-D3(BJ)": [-4.6, -0.6, 2.2], "r²SCAN-D4": [-4.5, -0.5, 2.4], "ωB97M(2)": [-5.3, -1.1, 1.8], "CCSD(T)": [-4.0, -0.1, 2.7]}}, "HCOOH": {"fastest_at_400_°C": "HCOOH → H2O + CO", "log10 of the calculated channels' forward rate per second at 200, 300 and 400 °C": {"ωB97M-V": [-18.4, -13.1, -9.4], "PBE0-D3(BJ)": [-18.0, -12.8, -9.1], "r²SCAN-D4": [-16.7, -11.7, -8.2], "ωB97M(2)": [-18.3, -13.0, -9.3], "CCSD(T)": [-18.4, -13.1, -9.3]}}}}, "simulated_growth": {"about": "Simulated every 25 °C. Growth is the metal's atoms a nm² in the last cycle, and counts from 0.15. It's unlimited, as in chemical vapour deposition, if it's over 30 or if a dose of the precursor by itself still deposits over a quarter as much after 200 to 1,900 s of it, on the shared steps, which lack any traps or routes that this cycle's add. That deposit may then still be changing, by tenfold or more. What one reactant deposits otherwise is named at about that share, and etching is a net loss of the metal. Such rates assume an endless supply of gas. Self-limited growth needn't be saturated, since the cycle may clear the residues that stop a reactant by itself. A window is where growth is self-limited, the metal's share of the deposit is within 9 at.% of the film's, the precursor doesn't go on depositing with its residues, and no foreign solid is named. One is named only if it's favoured at the end of every dose (in unlimited growth, of the precursor's), among the elements and the incomplete set of compounds, nearly all binary, that were calculated. The face also has to hold over one atom a nm² of each of its foreign elements, even if only in whole ligands, so a solid may be favoured within a window too. Of several, the one that gains most for each of its atoms is named, though another may be more stable. Where the cycles swing, and no solid passes that test in all of them, one that passes it in over half of them is named. All four functionals put every checked deposition from a halide, a carbonyl or RuO4 too far uphill, by about half of its enthalpy's mean size, so a lack of growth, or etching, may be false even where they agree.", "doubt": "In the model all sites are alike, and each fragment and top has the best place that was found, so on this face every site can act as the step's edge, and the terraces have no paths of their own. As the precursor lands, a ligand already lets go of much of its hold on the metal, so its binding includes that, and its first barriers aren't those of the whole molecule. Whether a search finds such a form is partly chance, and can make similar precursors' binding differ by over 2 eV. The precursor's carbon has no sink in the model's main runs, so any that stays shuts the face, and limits the growth by assumption. A lack of deposition by the precursor alone, or a window's upper end, is therefore no sign that it's stable. In the other limit, if its carbon can also become graphite with no barrier, which may be too easy, the precursor alone first goes on depositing at 400 °C in rev-vdW-DF2. Only bare C atoms and chains become graphite, so any other fragments can jam the face, and delay that by over 100 K. ", "rev-vdW-DF2": {"outcomes": {"50 °C": "no growth of Ir, with solid C favoured", "75 °C": "self-limited growth, with solid C favoured", "100 to 300 °C": "no growth of Ir, with solid C favoured", "325 to 400 °C": "self-limited growth, with solid C favoured", "425 to 650 °C": "self-limited growth"}, "°C": [100, 150, 200, 250, 300, 350, 400], "Ir in a cycle": [0.045, 0, 0, 0, 0, 0.87, 4.4], "Ir from the precursor alone, with no sink for its carbon": [0, 0, 0, 0, 0, 0, 0], "Ir from the precursor alone, if its residues can form solids, and its carbon graphite, with no barrier": [0, 0.0063, 0.024, 0, 0, 0, 7.9], "still_changing_in_the_last_cycle": "75 to 100 °C", "earlier_cycles_that_did_grow_where_the_last_doesn't,_if_ten_or_more": {"50 °C": 17, "100 °C": 37}, "C left in broken ligands by its first dose": [12, 16, 15, 16, 16, 16, 16], "at_50_°C_where_the_cycles_give_no_growth": {"left_on_each_nm2": {"H*": 5.5, "CO*": 3.2, "O*": 3.1, "CHC*": 1.6}, "most_limiting_step": "None was confirmed. Making Ir(C2H4)2* → Ir(C2H4)* + C2H4* ten times faster both ways raises the growth a few cycles later from 0.034 to 0.1, the most of 20 tried that pile up no residue, but that gain fades. Over the last 20 of 200 more cycles the mean growth is 0.055 with that haste, and 0.046 without. No other step was followed so long."}}, "r²SCAN+rVV10": {"outcomes": {"50 to 350 °C": "no growth of Ir, with solid C favoured", "375 to 425 °C": "self-limited growth, with solid C favoured", "450 to 650 °C": "self-limited growth"}, "°C": [100, 150, 200, 250, 300, 350, 400], "Ir in a cycle": [0.033, 0, 0, 0, 0, 0, 0.68], "Ir from the precursor alone, with no sink for its carbon": [0, 0, 0, 0, 0, 0, 0], "Ir from the precursor alone, if its residues can form solids, and its carbon graphite, with no barrier": [0, 0, 0.016, 0, 0, 0, 7.0], "still_changing_in_the_last_cycle": "100 °C", "C left in broken ligands by its first dose": [12, 16, 16, 16, 17, 17, 17], "at_350_°C_where_the_cycles_give_no_growth": {"left_on_each_nm2": {"CHCHC*": 5.6, "O*": 2.6, "H*": 0.23}}}, "optB88-vdW": {"outcomes": {"50 to 125 °C": "self-limited growth, with solid C favoured", "150 to 300 °C": "no growth of Ir, with solid C favoured", "325 to 400 °C": "self-limited growth, with solid C favoured", "425 to 650 °C": "self-limited growth"}, "°C": [100, 150, 200, 250, 300, 350, 400], "Ir in a cycle": [3.5, 0.029, 0.053, 0, 0, 1.6, 6.2], "Ir from the precursor alone, with no sink for its carbon": [0.007, 0.011, 0, 0, 0, 0, 0], "Ir from the precursor alone, if its residues can form solids, and its carbon graphite, with no barrier": [0.01, 0, 0.011, 0.014, 0, 0, 14], "still_changing_in_the_last_cycle": "125 to 150 and 200 °C", "earlier_cycles_that_did_grow_where_the_last_doesn't,_if_ten_or_more": {"150 °C": 18, "200 °C": 24, "225 °C": 10}, "C left in broken ligands by its first dose": [9.2, 14, 15, 16, 16, 16, 16]}, "RPBE": {"outcomes": {"50 to 475 °C": "no growth of Ir, with solid C favoured", "500 to 650 °C": "self-limited growth, with solid C favoured"}, "°C": [100, 150, 200, 250, 300, 350, 400], "Ir in a cycle": [0, 0.049, 0.049, 0, 0, 0.0084, 0.04], "Ir from the precursor alone, with no sink for its carbon": [0, 0.025, 0, 0, 0, 0, 0], "Ir from the precursor alone, if its residues can form solids, and its carbon graphite, with no barrier": [0, 0.025, 0.01, 0.015, 0, 19, 16], "still_changing_in_the_last_cycle": "50, 150, 200 and 325 °C", "earlier_cycles_that_did_grow_where_the_last_doesn't,_if_ten_or_more": {"150 °C": 28, "175 °C": 15}, "C left in broken ligands by its first dose": [2.1, 4.4, 7.9, 14, 14, 14, 14], "at_400_°C_where_the_cycles_give_no_growth": {"left_on_each_nm2": {"C2*": 4.5, "CHCHC*": 0.68, "CCHCHC*": 0.21}, "most_limiting_step": "HCOOH* → COOH* + H*, in the dose and purge of HCOOH. Its barrier on the bare face is 0.21 eV. Made ten times faster both ways, it raises the growth a few cycles later from 0.04 to 0.36, the most of 24 tried that pile up no residue. Over the last 20 of 200 more cycles the mean growth is 0.36 with that haste, and 0.04 without."}}, "rev-vdW-DF2, if every adsorbate crowds every other": {"50 to 500 °C": "no growth of Ir, with solid C favoured", "525 °C": "self-limited growth, with solid C favoured", "550 to 650 °C": "self-limited growth"}}, "one_simulated_cycle": {"about": "Cycle 10 of rev-vdW-DF2's simulation at 350 °C, on each nm². Only the largest amounts are given.", "doses": [{"dose": "Ir(C2H4)2Cp", "gases_given_off_less_taken_up": {"C2H4(g)": 1.2, "H2(g)": 0.91, "Ir(C2H4)2Cp(g)": -0.87, "CO(g)": 0.27, "CpH(g)": 0.21, "C2H2(g)": 0.0084}, "left_after_its_purge": {"CHCHC*": 4.2, "C2*": 0.92, "CCHCHC*": 0.29}}, {"dose": "HCOOH", "gases_given_off_less_taken_up": {"HCOOH(g)": -5500, "H2(g)": 3000, "CO2(g)": 3000, "CO(g)": 2500, "H2O(g)": 2500}, "left_after_its_purge": {"CHCHC*": 2.7, "C2*": 1.6, "O*": 0.28, "H*": 0.058}}]}, "simulated_window_up_to_400_°C": {"rev-vdW-DF2": "none", "r²SCAN+rVV10": "none", "optB88-vdW": "none", "RPBE": "none", "agreement": "No functional has one.", "rev-vdW-DF2, if every adsorbate crowds every other": "none", "self-limited growth, without the window's other conditions": {"rev-vdW-DF2": "75 and 325 to 400 °C", "r²SCAN+rVV10": "375 to 400 °C", "optB88-vdW": "50 to 125 and 325 to 400 °C", "RPBE": "none"}}}